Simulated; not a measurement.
{"formula": "C9H4ClErN2O8", "space_group": "P-1", "property": "orbital make-up of the electronic states", "method": {"name": "r²SCAN+rVV10, with Löwdin's projections of the states", "program": "our DFT code", "known_error": "In our tests on 61 crystals, our DFT code and VASP agreed within 0.05 eV on a centre and 1 point on a share nine times in ten, but another choice of orbitals often changes a share by 10 to 60% of itself, and typically moves a centre by 0.1 eV, or by 0.3 for an early metal's d and 0.7 for a metal's p."}, "notes": ["Our DFT code projects the states on free atoms' orbitals, made orthogonal by Löwdin's method, and our own script averages over energy, so counts and shares are approximate.", "A shell's centre is the mean energy of the middle 80% of its filled states, over all its element's atoms, and its marks are the means around their 10% and 90% points. Its count includes its share of the bonds, so a formally empty shell has one too.", "Energies are from the valence-band top, and states are counted down to −12 eV. A shell may have gaps between its marks, so its centre is a mean and needn't be a level. Weight in a distant band can pull a mark far out, and the centre too.", "The shares of the highest filled and the lowest empty state are means over any states that are degenerate with them. Those within 0.3 eV can differ, since a flatter band nearby can outweigh that state.", "The rest of the states lies in shells that aren't named, such as most elements' outer s, or in no orbital, as between the atoms. Most metals' empty p shells aren't projected on, so their neighbours' counts and shares take in part of that weight.", "The d shell of Er is wide enough to take in part of the neighbours' states, so its weight in the filled states can be too high.", "The remaining notes are on the crystal's structure and ground state.", "Er is calculated as trivalent, with its 4f electrons held in the core, so their moment and levels are left out. Its PAW file is pslibrary's, regenerated with an added f projector that was set by agreement with VASP.", "The gap in r²SCAN+rVV10 is usually too narrow, but the 4f levels that are left out, above all Pr's and Tb's, can really lie inside a wide gap, and make the real one narrower still."], "caution": "Some of these results are doubtful; see the notes after them.", "structure": {"cell": {"a": 6.908, "b": 7.951, "c": 11.172, "alpha": 101.61, "beta": 109.79, "gamma": 96.83}, "sites": [["Er", "2i", 0.1469, 0.3278, 0.0558], ["C", "2i", 0.0932, 1.0034, 0.1911], ["C", "2i", 0.1699, 0.9586, 0.3204], ["C", "2i", 0.2037, 0.0989, 0.4272], ["C", "2i", 0.1986, 0.6384, 0.2364], ["C", "2i", 0.2063, 0.791, 0.339], ["C", "2i", 0.269, 0.073, 0.5532], ["C", "2i", 0.2755, 0.7661, 0.466], ["C", "2i", 0.3038, 0.9062, 0.5697], ["C", "2i", 0.3847, 0.0972, 0.7592], ["O", "2i", 0.0714, 0.0893, 0.9009], ["O", "2i", 0.1278, 0.6314, 0.1112], ["O", "2i", 0.1697, 0.719, 0.9013], ["O", "2i", 0.1914, 0.1419, 0.183], ["O", "2i", 0.1943, 0.5433, 0.7117], ["O", "2i", 0.2607, 0.5052, 0.2672], ["O", "2i", 0.2908, 0.4527, 0.9104], ["O", "2i", 0.5, 0.6982, 0.8936], ["N", "2i", 0.3198, 0.1895, 0.6736], ["N", "2i", 0.3758, 0.9265, 0.7032], ["H", "2i", 0.1813, 0.2267, 0.4118], ["H", "2i", 0.3103, 0.6408, 0.48], ["H", "2i", 0.4452, 0.8419, 0.7516], ["H", "2i", 0.4402, 0.1471, 0.8648], ["Cl", "2i", 0.2837, 0.5985, 0.8504]], "relaxed_in": "r²SCAN+rVV10", "starting_structure": "a measured one from the Crystallography Open Database"}, "values": {"filled_shells": {"Er 5d": {"electrons_per_atom": 1.1, "centre_eV": -5.27, "lower_mark_eV": -9.2, "upper_mark_eV": -1.9}, "C 2p": {"electrons_per_atom": 2.5, "centre_eV": -5.08, "lower_mark_eV": -9.8, "upper_mark_eV": -0.7}, "O 2p": {"electrons_per_atom": 4.6, "centre_eV": -4.25, "lower_mark_eV": -8.4, "upper_mark_eV": -1.7}, "N 2p": {"electrons_per_atom": 3.7, "centre_eV": -4.49, "lower_mark_eV": -10.2, "upper_mark_eV": -0.6}, "H 1s": {"electrons_per_atom": 0.6, "centre_eV": -6.52, "lower_mark_eV": -10.6, "upper_mark_eV": -3.4}, "Cl 3p": {"electrons_per_atom": 1.4, "centre_eV": -9.46, "lower_mark_eV": -10.0, "upper_mark_eV": -7.2}}, "shares_within_0.3_eV_of_the_valence_band_top_percent": {"C 2p": 69, "N 2p": 21, "O 2p": 8, "the rest": 1}, "shares_within_0.3_eV_of_the_conduction_band_bottom_percent": {"C 2p": 70, "O 2p": 18, "Er 5d": 5, "N 2p": 3, "the rest": 3}, "shares_of_the_highest_filled_state_percent": {"C 2p": 76, "N 2p": 18, "O 2p": 5, "the rest": 1}, "shares_of_the_lowest_empty_state_percent": {"C 2p": 71, "O 2p": 20, "Er 5d": 4, "N 2p": 2, "the rest": 4}}, "ground_state": {"method": "r²SCAN+rVV10", "program": "our DFT code", "energy_above_hull_meV_per_atom": 513, "magnetic_order_without_4f_moments": "none"}, "notes_on_the_results": {"notes": ["What a shell has below the lowest energy that is counted, as in the 2s bands of N, O and F, is left out, so its count can be short. That limit may run through a band here, so the marks and centres of N 2p and H 1s may depend on it."]}, "run_times": {"this_property": ["Our DFT code, r²SCAN+rVV10 single point with density of states (50 atoms, 48 k-points, 432-point k-mesh for the density of states): 3.2 min on 16 vCPUs (AMD EPYC)."]}}